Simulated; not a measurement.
{"formula": "UTiF7", "space_group": "P2_1", "property": "band gap", "method": {"name": "HSE06, without phonons or spin–orbit coupling", "program": "dft", "known_error": "We have no test on such magnets, and in our tests on four magnetic dioxides of actinides HSE06 missed the measured gap by 0.3 eV on average."}, "notes": ["The least direct gap is taken within one spin.", "HSE06 can hold up moments and open a false gap in a compound that is really a metal, as many with one d electron or a mixed valence are.", "Spin–orbit coupling, which is left out, splits a partly filled f shell, and may change this gap markedly.", "Coordinates of k are in the reciprocal axes of the conventional cell.", "The remaining notes are on the crystal's structure and ground state.", "The ground state's moments on uranium are the spins alone, without the orbital moments that spin–orbit coupling brings. The real moments on uranium, and their order, may be quite different, or they may vanish.", "r²SCAN+U can choose the wrong magnetic order, or give one to a crystal that really has none."], "caution": "The crystal's structure or ground state is in some doubt; see the notes after the results.", "structure": {"cell": {"a": 5.968, "b": 5.783, "c": 8.191, "beta": 101.35}, "sites": [["U", "2a", 0.1636, 0, 0.1982], ["Ti", "2a", 0.312, 0.0061, 0.7276], ["F", "2a", 0.0563, 0.7768, 0.7098], ["F", "2a", 0.0513, 0.6868, 0.0184], ["F", "2a", 0.0943, 0.2747, 0.7122], ["F", "2a", 0.276, 1.0019, 0.4908], ["F", "2a", 0.3567, 0.0107, 0.9652], ["F", "2a", 0.4415, 0.2615, 0.2522], ["F", "2a", 0.4368, 0.7396, 0.2649]], "relaxed_in": "r²SCAN+U (U = 1 eV on uranium and 1.4 eV on Ti)", "starting_structure": "a guess, made by putting other elements into another crystal's structure, and relaxing or resizing it with learned potentials"}, "values": {"band_gap_eV": 2.34, "gap_type": "indirect, but nearly direct", "valence_top_at": "zone-boundary point k = (0.5, 0.5, −0.5)", "conduction_bottom_at": "Γ", "least_direct_gap_eV": 2.37, "least_direct_gap_at": "zone-boundary point k = (0.5, 0.5, 0)", "band_gap_with_spin_orbit_eV": null, "sizes_of_the_largest_moments_within_atomic_spheres_μB": {"U": 1.69, "Ti": 0.7}}, "ground_state": {"method": "r²SCAN+U", "program": "dft", "energy_above_hull_meV_per_atom": 0, "band_gap_eV": 0.91, "band_gap_with_spin_orbit_eV": 0.87, "magnetic_order": "ferromagnetic", "kind_of_order_is_decided_in_this_method": false}, "notes_on_the_results": {"notes": ["Both edges belong to the majority spin.", "HSE06 with spin–orbit coupling isn't set up here for magnets. The change that the coupling makes in r²SCAN+U would leave a gap of 2.30 eV, but what it does to this partly filled shell there needn't hold in HSE06.", "The remaining notes are on the crystal's structure and ground state.", "The magnetic order is undecided, since the lowest states are too close to rank with confidence."]}, "run_times": {"this_property": ["HSE06 single point with band energies, 2 runs (18 atoms, 24 k-points, bands at 4 k-points, spin-polarised): 7.1 to 15 min each on 16 vCPUs (Intel Xeon).", "PBEsol+U single point, 2 runs (18 atoms, 12 k-points, spin-polarised): 29 to 88 s each on 4 vCPUs (Intel Xeon).", "PBEsol+U search for the lowest filling of the orbitals (18 atoms, 12 k-points, spin-polarised, light settings): 3.2 min on 4 vCPUs (Intel Xeon).", "Together these used 6.2 vCPU-hours."]}}